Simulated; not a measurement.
{"formula": "BaFeSi4O10", "space_group": "P4/ncc", "property": "relaxed structure and ground state", "method": {"name": "vdW-DF2", "program": "VASP 6.6.1", "in_general": "The crystal is relaxed with density functional theory in VASP, a plane-wave PAW code, using vdW-DF2, a nonlocal van der Waals functional, with spin. DFT starts from a learned potential's guess (PET-MAD or PET-OMat) where that lies near the starting structure, and from the starting structure too where the guess goes far. A few collinear magnetic orders are tried wherever a moment survives, and the relaxation keeps the starting symmetry unless such an order lowers it. All this is at 0 K, for perfectly ordered crystals, without zero-point energy, spin–orbit coupling or a Hubbard U. VASP gives the energies, forces and stresses, and our own optimiser moves the atoms and the cell, with the stress corrected for the finite cutoff.", "caveats": ["This functional's exchange is a GGA's, which makes a magnetic insulator's gap far too narrow, or closes it. In our test rev-vdW-DF2 gave NiCl₂ 1.0 eV, where HSE06 gave 4.2."]}, "notes": ["This functional's exchange is a GGA's, which makes a magnetic insulator's gap far too narrow, or closes it. In our test rev-vdW-DF2 gave NiCl₂ 1.0 eV, where HSE06 gave 4.2."], "values": {"volume_Å3_per_atom": 15.1, "density_g_per_cm3": 3.2, "formation_energy_eV_per_atom": -2.82, "band_gap_eV": 1.36, "least_direct_gap_eV": 1.36, "magnetic_order": "antiferromagnetic", "net_spin_moment_μB_per_formula_unit": 0.0, "largest_atomic_spin_moment_μB": 3.33}, "structure": {"origin_choice": 2, "cell": {"a": 7.654, "c": 16.497}, "sites": [["Ba", "4b", 0.75, 0.25, 0], ["Fe", "4c", 0.25, 0.25, 0.0922], ["Si", "16g", 0.0177, 0.0663, 0.3449], ["O", "8f", 0.529, 0.471, 0.25], ["O", "16g", 0.0026, 0.2206, 0.8627], ["O", "16g", 0.0242, 0.113, 0.0912]], "relaxed_in": "vdW-DF2", "starting_structure": "a measured one from the Crystallography Open Database", "before_relaxation": {"space_group": "P4/ncc", "origin_choice": 2, "cell": {"a": 7.516, "c": 16.077}, "sites": [["Ba", "4b", 0.75, 0.25, 0], ["Fe", "4c", 0.25, 0.25, 0.092], ["Si", "16g", 0.0191, 0.0646, 0.3452], ["O", "8f", 0.5258, 0.4742, 0.25], ["O", "16g", 0.0025, 0.2223, 0.8623], ["O", "16g", 0.0254, 0.1085, 0.09]]}}, "measured": ["Measured at an unlisted temperature: a = 7.516 Å and c = 16.077 Å (Hazen and Burnham, American Mineralogist 59, 1166, 1974; COD 9000418). The relaxed volume is 6.4% larger. In the measured cell, the relaxed fractional coordinates put every atom within 0.04 Å of its measured place."], "notes_on_the_results": {"notes": ["Relaxed BaFeSi₄O₁₀: space group P4/ncc, 64 atoms in the primitive cell, 15.10 Å³ per atom, 3.20 g/cm³", "Neighbours: Ba has 8 O (4 at 2.79 and 4 at 2.99 Å) [4 more O at 3.60 Å]. Fe has 4 O at 2.02 Å [FeO₄ square]. Si has 4 O at 1.61 to 1.66 Å [SiO₄ tetrahedron, angles 105 to 115°]. O1 has 2 Si at 1.63 Å (176° apart). O2 has 2 Si at 1.65 and 1.66 Å (150° apart) and 1 Ba at 2.99 Å. O3 has 1 Si at 1.61 Å, 1 Fe at 2.02 Å (Si–O–Fe 133°) and 1 Ba at 2.79 Å. The shortest Si–Si distance is 3.21 Å, Fe–Si 3.34 Å and Ba–Si 3.57 Å.", "Formation energy: −2.820 eV per atom, from bcc Ba (space group Im-3m), ferromagnetic bcc Fe (space group Im-3m), Si (space group Fd-3m) and O₂ molecules.", "Magnetism: undecided, since the lowest states are too close to rank with confidence. One has a net moment of 4.0 μB per formula unit, and the results here are for another, which is antiferromagnetic, with no net moment. Spins are parallel out to 6.21 Å, and opposed in all of the Fe–Fe pairs at 7.51 Å and in none at 7.65 Å. The spins form (001) layers 3.0 to 5.2 Å apart, two up and two down. The moments within atomic spheres, whose radii are about 0.4 of each atom's shortest bond and so grow with it, are Fe ±3.33, O3 ±0.06 μB. With these spins parallel, the net moment is 4.00 μB per formula unit, which counts the spin outside the spheres too. A doubled cell would be over our limit of 80 atoms, so spins that are one cell apart were parallel in every start.", "This is the lowest state found from five collinear starts. On the structure relaxed from parallel spins, rougher runs with fewer k-points give the states these energies in meV per Fe, by the share of Fe–Fe pairs that are opposed: this order (none at 6.21 Å and all at 7.51 Å), −0.1; parallel, 0; all at 6.21 Å and all at 7.51 Å, +0.2; all at 6.21 Å and none at 7.51 Å, +0.2. With the full k-points, and relaxed only where that promised a gain, this state lies 0.1 meV per Fe below parallel spins. Relaxing this order promised next to no gain, so its structure is the one to which the parallel start relaxed. The list leaves out the state without moments, which lies at +1735.", "Band gap (vdW-DF2): 1.36 eV, direct, at a point near k = (0.42, 0, 0). The valence bands are as high at M, to within 0.01 eV. Here k is in the reciprocal axes of the conventional cell."]}, "run_times": {"this_calculation": ["The learned potential PET-OMat, first guess at the structure, which DFT may not use (64 atoms): 10 s on 4 vCPUs (AMD EPYC).", "VASP, vdW-DF2 single point, 8 runs (64 atoms): from 6.0 min (8 k-points, spin-polarised, light settings) to 21 min (32 k-points, spin-polarised) on 32 vCPUs, summing to 87 min.", "The learned potential PET-OMat, finite-difference Hessian to precondition DFT's relaxation (64 atoms): 23 s on 4 vCPUs (AMD EPYC).", "VASP, vdW-DF2 relaxation (64 atoms, 8 k-points, spin-polarised, 5 steps): 40 min on 32 vCPUs (Intel Xeon).", "VASP, vdW-DF2 single point with band energies (64 atoms, 32 k-points, bands at 66 k-points, spin-polarised): 1.9 h on 32 vCPUs (AMD EPYC).", "Together these used 128 vCPU-hours."]}}